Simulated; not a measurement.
{"formula": "Ca3RhC4", "space_group": "C2/m", "property": "plasma frequency and Fermi velocity", "method": {"name": "r²SCAN", "program": "The DFT code and BoltzTraP2 26.3.1", "known_error": "In our tests on 28 metals, its plasma frequencies missed the measured ones by 13% in the median and were mostly too high, most of all in the magnets Fe and FeSn, at 1.7 and 2.6 times the measured."}, "notes": ["BoltzTraP2 interpolated the bands from 494 irreducible k-points. The sums over the Fermi surface are at 300 K, without spin–orbit coupling. The plasma frequency is Drude's, unscreened. All electrons are taken to have one mean free path λ, which isn't calculated. Correlations that make electrons heavier are left out."], "caution": "The crystal's structure or ground state is in some doubt; see the notes after the results.", "structure": {"cell": {"a": 15.53, "b": 3.637, "c": 4.693, "beta": 104.33}, "sites": [["Ca", "2a", 0, 0, 0], ["Ca", "4i", 0.1696, 0, 0.7112], ["Rh", "2d", 0, 0.5, 0.5], ["C", "4i", 0.3386, 0, 0.8289], ["C", "4i", 0.3984, 0, 0.6806]], "relaxed_in": "r²SCAN", "starting_structure": "a calculated one from the Alexandria database"}, "values": {"plasma_frequency_eV": 2.53, "rms_fermi_velocity_1e5_m_per_s": 3.8, "resistivity_times_mean_free_path_1e-16_ohm_m2": 30.5, "lowest_plasma_frequency_eV": 1.54, "highest_plasma_frequency_eV": 2.99, "resistivity_times_mean_free_path_along_best_axis_1e-16_ohm_m2": 22.2, "resistivity_times_mean_free_path_along_worst_axis_1e-16_ohm_m2": 72.0}, "ground_state": {"method": "r²SCAN", "program": "dft", "energy_above_hull_meV_per_atom": 36, "magnetic_order": "none"}, "notes_on_the_results": {"notes": ["The plasma frequency is 2.99 eV at 7° from c, 2.82 along b and 1.54 at 7° from the normal to the bc plane, with a root mean square of 2.53. On their own k-mesh, these sums have 0.27 states per eV and atom at the Fermi level.", "The resistivity times λ is 22.2 × 10⁻¹⁶ Ω m² at 6° from c, 25.3 along b and 72.0 at 6° from the normal to the bc plane, with a harmonic mean of 30.5.", "The remaining notes are on the crystal's structure and ground state.", "Started from a learned potential's guess instead, DFT relaxes the crystal into another form, with space group C2/m and 16.04 Å³ per atom, which is 13 meV per atom lower.", "Another structure of this formula, one from OQMD in space group C2/m too, with much the same sites, lies 13 meV per atom below the crystal."]}, "run_times": {"this_property": ["r²SCAN single point with band energies, 3 runs (8 atoms, 405 k-points): from 7 s (bands at 494 k-points) to 11 s (bands at 320 k-points) on 16 vCPUs (AMD EPYC), summing to 27 s.", "BoltzTraP2, band interpolation and Boltzmann transport, 2 runs (8 atoms, 2 bands): 3 s (184 irreducible k-points) and 3 s (494 irreducible k-points) on 4 vCPUs (AMD EPYC).", "Together these used 7.6 vCPU-minutes."]}}